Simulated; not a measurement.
{"formula": "Fe2As", "space_group": "P4/nmm", "property": "surface energy and work function", "of": {"face": "(0 0 1)", "termination": "FeAs, with 2 Fe at 1.60 Å beneath it as cut"}, "method": {"name": "r²SCAN on a slab", "program": "dft", "known_error": "In our r²SCAN tests on four faces of Fe and Ni, work functions were 0.25 to 1.0 eV too low, and Fe's mean surface energy matched measurement; other magnets' are untested."}, "notes": ["The slab was started in the crystal's magnetic order, and no other was tried at the face.", "The surface stress is rough: in our test on one face of a metal, it went from 0.8 to 1.9 N/m with the mesh and the thickness.", "The moments are sizes, for each element's outermost atoms, however deep those lie. Each is within a sphere whose radius is about 0.4 of its atom's shortest bond, so a change in that bond at the face changes the value by that alone.", "The cut breaks 13.6 Fe–As (2.51 Å) bonds per nm², for the two new faces together.", "The slab is bare and stoichiometric. A learned potential (PET-OMat) chose its cut and starting positions, from which r²SCAN relaxed it. A reconstruction may have been missed, and no other thickness was tried.", "The remaining notes are on the crystal's structure and ground state.", "r²SCAN puts the magnetic metals Cr, Fe and Co too low in energy beside many of their compounds, so one that has been made can seem unstable, most of all where that element is among its competing phases.", "r²SCAN can give a metal moments that are too large, or that the real one lacks, and can choose the wrong order."], "caution": "The crystal's structure or ground state is in some doubt; see the notes after the results.", "structure": {"origin_choice": 2, "cell": {"a": 3.83, "c": 5.72}, "sites": [["Fe", "2a", 0.75, 0.25, 0], ["Fe", "2c", 0.25, 0.25, 0.2793], ["As", "2c", 0.25, 0.25, 0.7186]], "relaxed_in": "r²SCAN", "starting_structure": "a measured one from the Crystallography Open Database", "slab": {"atoms": 12, "thickness_A": 11.4, "surface_cell": {"a": 3.83, "b": 3.83, "gamma": 90.0}}}, "values": {"surface_energy_J_per_m2": 0.78, "work_function_eV": 4.39, "tensile_surface_stress_averaged_over_directions_N_per_m": 1.6, "outer_atoms_move_out_from_slab_middle_A": {"As": 0.12, "Fe": -0.07}, "moment_within_spheres_of_topmost_atoms_μB": {"Fe": 2.97}, "their_moment_within_spheres_in_the_crystal_μB": {"Fe": 2.94}}, "ground_state": {"method": "r²SCAN", "program": "dft", "energy_above_hull_meV_per_atom": 42, "magnetic_order": "antiferromagnetic"}, "notes_on_the_results": {"notes": ["The remaining notes are on the crystal's structure and ground state.", "Its volume ends 7% larger than in the measured structure from which it began, which is beyond the usual error.", "Learned potentials relaxed some other structures of this formula and put them higher, and DFT didn't calculate them, so one may still be lower."]}, "run_times": {"this_property": ["The learned potential PET-OMat, first guess at the structure, which DFT may not use (12 atoms): 14 s on 4 vCPUs (AMD EPYC).", "The learned potential PET-OMat, screening and relaxations of candidate slabs, 3 runs (at most 96 atoms): from 64 s (1 face) to 7.7 min (12 faces) on 16 vCPUs (AMD EPYC), summing to 11 min.", "r²SCAN relaxation in a fixed cell, 3 runs (spin-polarised, cell with vacuum): from 17 s (12 atoms, 100 k-points, 5 steps) to 6.2 min (72 atoms, 20 k-points, 7 steps) on 16 vCPUs (AMD EPYC), summing to 8.2 min.", "r²SCAN single point, 6 runs (spin-polarised): from 19 s (12 atoms, 225 k-points, cell with vacuum) to 6.0 min (72 atoms, 40 k-points, cell with vacuum) on 16 vCPUs (AMD EPYC), summing to 10 min.", "Together these used 7.9 vCPU-hours.", "These runs were for 3 cuts of its faces together."]}}